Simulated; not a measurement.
{"formula": "KPdPaTe3", "space_group": "Cmcm", "property": "spin–orbit splittings at the band edges", "method": {"name": "r²SCAN with spin–orbit coupling", "program": "dft", "known_error": "In our tests on 11 semiconductors with no atom heavier than tellurium, r²SCAN's split-off energies were typically 5% under the measured ones (in Carrier and Wei, arXiv:cond-mat/0403409), while its gaps are usually too narrow, and its spin splittings have had only one test against measurement (Sakano et al., arXiv:1205.3005)."}, "notes": ["The bands, and so the gap, were made self-consistent with spin–orbit coupling, with no atom moved.", "The crystal has an inversion, which with time reversal keeps every level twofold, so no band's spins are split.", "Coordinates of k are in the reciprocal axes of the conventional cell.", "The remaining notes are on the crystal's structure and ground state.", "Few compounds of Pa have been made, so a missing competing phase is likelier than usual.", "The ground state's two gaps alone don't show whether spin–orbit coupling has inverted the bands.", "Without spin–orbit coupling, a narrow gap in r²SCAN+rVV10 of a compound of Sb, Te, Hg or Tl can be too wide as well as too narrow.", "With spin–orbit coupling a gap in r²SCAN+rVV10 is usually too narrow, unless the bands are inverted, so it needn't be nearer the real one than the gap without."], "caution": "Some of these results are doubtful; see the notes after them.", "structure": {"cell": {"a": 4.3, "b": 15.458, "c": 11.052}, "sites": [["K", "4c", 0, 0.2476, 0.25], ["Pd", "4c", 0, 0.5305, 0.25], ["Pa", "4a", 0, 0, 0], ["Te", "4c", 0, 0.9255, 0.25], ["Te", "8f", 0, 0.3663, 0.5541]], "relaxed_in": "r²SCAN+rVV10", "starting_structure": "a calculated one from the Alexandria database"}, "values": {"r²SCAN_gap_without_the_coupling_eV": 0.45, "r²SCAN_gap_with_the_coupling_eV": 0.29, "valence_top_at": "zone-boundary point k = (0, 1, 0)", "conduction_bottom_at": "near k = (0.5, 0.17, 0)", "valence_spin_splitting_meV": 0, "valence_spin_splitting_coefficient_α_eV_Å": 0, "conduction_spin_splitting_meV": 0, "conduction_spin_splitting_coefficient_α_eV_Å": 0}, "ground_state": {"method": "r²SCAN+rVV10", "program": "dft", "energy_above_hull_meV_per_atom": 0, "magnetic_order": "none"}, "notes_on_the_results": {"notes": ["In so narrow a gap the coupling may have inverted the bands, which this calculation doesn't check.", "Without the coupling, neither edge is a threefold level that lies clear of the other bands, so no split-off energy is given."]}, "run_times": {"this_property": ["r²SCAN single point, 2 runs (12 atoms): 21 s (24 k-points) and 42 s (120 k-points) on 4 vCPUs (Intel Xeon).", "r²SCAN single point with band energies (12 atoms, 81 k-points, bands at 72 k-points): 27 s on 16 vCPUs (Intel Xeon).", "r²SCAN single point with band energies (12 atoms, 81 k-points, bands at 10 k-points): 35 s on 4 vCPUs (Intel Xeon).", "r²SCAN+SOC single point with band energies (12 atoms, 40 k-points, with a search for the band edges over many further k-points): 20 s on 16 vCPUs (Intel Xeon).", "Together these used 19 vCPU-minutes."]}}